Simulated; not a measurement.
{"formula": "La3Pt8Ga3", "space_group": "C2/m", "property": "optical response and colour of a metal", "method": {"name": "r²SCAN", "program": "dft", "known_error": "In our tests on 21 metals, its reflectance near 633 nm missed the measured one by 4 percentage points in the median, but by 19 to 28 in copper, TiN and AuAl₂, and in an earlier test by 38 in VN."}, "notes": ["The spectrum is that of independent particles, without local fields or spin–orbit coupling. The free electrons' damping isn't calculated, but taken as 0.1 eV. The transitions between bands are smeared by 0.1 eV, and their lifetimes, which would smooth peaks and dips, are left out.", "A reflectance is a flat surface's at normal incidence, and the colour is that of its mirror reflection in daylight. They and ε are means over polarisations. The film is free-standing and has that mean ε, and the sunlight is AM1.5G. The sphere is far smaller than the wavelength, and a value for a range is a mean over photon energy.", "r²SCAN misplaces the f levels of La, so the transitions from or to them are unreliable.", "The lowest plasmon is taken as the first energy at which ε₁ rises through zero with an ε₂ under 2, or under 5 if that zero is sharp. The strongest peak of energy loss can lie far higher. Over 8 eV ε₁ often grazes zero, so the plasmon can be many eV wide, and another zero could have counted. Its energy hasn't been tested against measurement."], "structure": {"cell": {"a": 16.187, "b": 4.351, "c": 9.097, "beta": 121.28}, "sites": [["La", "2a", 0, 0, 0], ["La", "4i", 0.2947, 0, 0.3383], ["Pt", "4i", 0.1097, 0, 0.3816], ["Pt", "4i", 0.1312, 0, 0.8339], ["Pt", "4i", 0.3558, 0, 0.7598], ["Pt", "4i", 0.4917, 0, 0.3185], ["Ga", "2c", 0, 0, 0.5], ["Ga", "4i", 0.3212, 0, 0.9969]], "relaxed_in": "r²SCAN", "starting_structure": "a calculated one from the Alexandria database"}, "values": {"unscreened_plasma_energy_of_free_electrons_eV": 3.17, "least_unscreened_plasma_energy_over_polarisations_eV": 2.39, "polarisation_of_plasmon_and_onset": "in the direction in which the crystal conducts best", "lowest_plasmon_eV": 12.29, "interband_onset_eV": null, "reflectance_percent": {"450 nm": 50, "550 nm": 52, "633 nm": 55, "650 nm": 55}, "permittivity_at_633_nm": {"ε1": -0.71, "ε2": 20}, "interband_ε2": {"0.5 eV": 81, "0.75 eV": 51, "1 eV": 41, "1.25 eV": 35, "1.5 eV": 25, "2 eV": 20, "3 eV": 15, "5 eV": 7.2}, "plasmonic_quality_−ε1/ε2_at_633_nm": 0.03, "colour_CIELAB": {"L*": 78, "a*": 2, "b*": 2, "C*": 3}, "sunlight_absorbed_by_an_opaque_piece_percent": 42, "daylight_through_a_10_nm_film_percent": 25, "width_of_hyperbolic_range_eV": 0.0, "absorption_of_a_small_sphere_in_water_um2_per_um3": {"400 to 700 nm": 15, "700 to 1350 nm": 4.9}, "mean_interband_ε2_from_800_to_2500_nm": 44}, "ground_state": {"method": "r²SCAN", "program": "dft", "energy_above_hull_meV_per_atom": 0, "magnetic_order": "none"}, "notes_on_the_results": {"notes": ["The free electrons' plasma energy is 3.17 eV (4.2 along b, 2.7 along a and 2.4 perpendicular to the ab plane). The plasmon is given for light polarised in the direction in which the crystal conducts best. With the transitions between bands, the lowest plasmon lies at 12.29 eV, where that polarisation's ε₁ rises through zero and ε₂, with the free electrons' part, is 1.5.", "For light polarised in the direction in which the crystal conducts best, the ε₂ of the transitions between bands is already over 1 at 0.3 eV, the lowest energy that is looked at, so no onset is given. A clear window, in which it stays under 1 just above the plasmon, is looked for only where the plasmon lies under 5 eV.", "At 633 nm, by axis, ε is −4.7 + 21i along b, −1.3 + 22i nearly perpendicular to the bc plane and 3.9 + 19i at 7° from c. Depending on the polarisation, the reflectance runs from 50 to 59%, a contrast of 9 points.", "The absorption of a small sphere of it in water has no strong, clear peak between 0.5 and 5 eV, but rises to 68 μm² per μm³ by 5 eV. The sphere's plasmon needs ε₁ near −3.5 and a small ε₂.", "From 1.49 eV to 3.56 eV, ε₁ is negative for one polarisation and positive for another, and that is the widest of several such stretches. But to count as hyperbolic it has to be larger in size than ε₂ in both, and no such range is 0.05 eV wide. Within that stretch it comes nearest at 2.76 eV, where ε is −4.0 + 13i along b and 4.7 + 15i at 43° from c."]}, "run_times": {"this_property": ["r²SCAN single point with independent-particle optics (14 atoms, 240 k-points, 265 bands, k·p interpolation between the k-points): 2.5 min on 16 vCPUs (AMD EPYC)."]}}